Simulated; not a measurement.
{"formula": "Y4P3", "space_group": "R-3m", "property": "relaxed structure and formation energy", "method": {"name": "r²SCAN+rVV10", "program": "dft", "known_error": "On layered crystals in our tests, it missed measured formation enthalpies by 0.08 eV per atom and volumes by 1.9% on average. Its competing phases and elements may have used any of our builds. Put on one zero, their energies agreed within 0.13 meV per atom in nine of ten, but about one magnetic run in fifty ended in another state."}, "notes": ["A learned potential took the relaxation's first steps, and DFT finished it. No distortion of lower symmetry was looked for, except any that an order of spins or orbitals brings, so the crystal may be unstable against one.", "The hull is built from a list of measured and predicted phases of these elements, in the same method. Most of those were relaxed by a learned potential and then loosely by DFT, which in a few left the potential's cell as it was.", "In our tests the cohesive energies of 22 transition metals missed by 0.4 eV per atom on average, and a compound carries its elements' errors in proportion.", "The states at the Fermi level are averaged over about 0.1 eV.", "A label such as Y1 counts that element's sites, in the structure's order."], "structure": {"cell": {"a": 3.987, "c": 38.052}, "sites": [["Y", "6c", 0, 0, 0.1251], ["Y", "6c", 0, 0, 0.3749], ["P", "3a", 0, 0, 0], ["P", "6c", 0, 0, 0.247]], "relaxed_in": "r²SCAN+rVV10", "before_relaxation": {"source": "a calculated one from the Alexandria database", "space_group": "R-3m", "cell": {"a": 4, "c": 38.038}, "sites": [["Y", "6c", 0, 0, 0.125], ["Y", "6c", 0, 0, 0.3749], ["P", "3a", 0, 0, 0], ["P", "6c", 0, 0, 0.2469]]}}, "values": {"formation_energy_eV_per_atom": -1.594, "energy_above_hull_meV_per_atom": 26, "cohesive_energy_eV_per_atom": 5.6, "band_gap_eV": 0.0, "states_at_fermi_level_per_eV_per_atom": 0.29, "unenhanced_sommerfeld_coefficient_mJ_per_K2_per_mol_of_atoms": 0.69, "density_g_per_cm3": 4.26, "volume_Å3_per_atom": 24.95, "magnetic_order": "none", "dimensions_of_bonding": 2, "is_polar": false, "nearest_neighbours_Å": {"Y–P": 2.73}, "neighbours": {"Y1": "3 P at 2.73 Å [YP₃, with angles of 94°]", "Y2": "6 P (3 at 2.79 and 3 at 2.86 Å) [YP₆ octahedron]", "P1": "6 Y at 2.79 Å", "P2": "6 Y (3 at 2.73 and 3 at 2.86 Å)"}, "shortest_distances_of_other_pairs_Å": {"Y–Y": 3.91}, "lowest_mixture_of_other_formulas": [{"formula": "Y6P5", "space_group": "C2/m", "share_of_atoms": 0.943, "formation_energy_eV_per_atom": -1.718, "structure_is_from": "Alexandria"}, {"formula": "Y", "share_of_atoms": 0.057}], "energy_above_that_mixture_meV_per_atom": 26}, "notes_on_the_results": {"notes": ["Through its 3 P, Y1 shares edges with 3 Y, and corners with 9 Y (Y–P–Y 94 to 176°). Through its 6 P, Y2 shares edges with 12 Y, and corners with 6 Y (Y–P–Y 176 to 180°).", "The strongest bonds, judged by their lengths, form layers, and the shortest contact between those is Y–Y at 3.91 Å.", "The formation energy is relative to hcp Y (ferromagnetic in r²SCAN+rVV10, unlike the real metal; the moments lower that metal by about 40 meV per Y atom) and black P (measured enthalpies usually start from red P or else from white P, which lies higher).", "Another structure of this formula, one built by analogy in space group I-43d, lies 67 meV per atom above the crystal.", "The relaxed crystal is itself among the listed phases, one from Alexandria.", "No lower state came from starting with parallel spins."]}, "run_times": {"relaxation_and_ground_state": ["The learned potential PET-MAD, first guess at the structure, which DFT may not use (7 atoms): 11 s on 4 vCPUs (AMD EPYC).", "r²SCAN+rVV10 single point, 5 runs (7 atoms): from 6 s (196 k-points, light settings) to 11 s (675 k-points) on 4 vCPUs (AMD EPYC), summing to 42 s.", "r²SCAN+rVV10 relaxation (7 atoms, 256 k-points, 5 steps): 6 s on 16 vCPUs (AMD EPYC).", "r²SCAN+rVV10 single point with band energies (7 atoms, 256 k-points, bands at 140 k-points): 7 s on 16 vCPUs (AMD EPYC).", "Together these used 7.0 vCPU-minutes."]}}